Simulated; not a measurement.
{"formula": "Sc4Ru7Si6", "space_group": "Im-3m", "property": "optical response and colour of a metal", "method": {"name": "r²SCAN", "program": "dft", "known_error": "In our tests on 21 metals, its reflectance near 633 nm missed the measured one by 4 percentage points in the median, but by 19 to 28 in copper, TiN and AuAl₂, and in an earlier test by 38 in VN."}, "notes": ["The spectrum is that of independent particles, without local fields or spin–orbit coupling. The free electrons' damping isn't calculated, but taken as 0.1 eV. The transitions between bands are smeared by 0.1 eV, and their lifetimes, which would smooth peaks and dips, are left out.", "A reflectance is a flat surface's at normal incidence, and the colour is that of its mirror reflection in daylight. They and ε are means over polarisations. The film is free-standing and has that mean ε, and the sunlight is AM1.5G. The sphere is far smaller than the wavelength, and a value for a range is a mean over photon energy. The dip is the lowest clear local minimum from 390 to 750 nm, and its place is only rough.", "The lowest plasmon is taken as the first energy at which ε₁ rises through zero with an ε₂ under 2, or under 5 if that zero is sharp. The strongest peak of energy loss can lie far higher. Over 8 eV ε₁ often grazes zero, so the plasmon can be many eV wide, and another zero could have counted. Its energy hasn't been tested against measurement."], "values": {"unscreened_plasma_energy_of_free_electrons_eV": 2.28, "lowest_plasmon_eV": 19.72, "interband_onset_eV": null, "reflectance_percent": {"450 nm": 55, "550 nm": 52, "633 nm": 52, "650 nm": 53}, "permittivity_at_633_nm": {"ε1": 6.2, "ε2": 22}, "dip_in_reflectance": {"wavelength_nm": 390, "reflectance_percent": 48}, "interband_ε2": {"0.5 eV": 56, "0.75 eV": 37, "1 eV": 40, "1.25 eV": 28, "1.5 eV": 16, "2 eV": 21, "3 eV": 18, "5 eV": 9.2}, "colour_CIELAB": {"L*": 77, "a*": 0, "b*": -2, "C*": 2}, "sunlight_absorbed_by_an_opaque_piece_percent": 46, "daylight_through_a_10_nm_film_percent": 20, "absorption_of_a_small_sphere_in_water_um2_per_um3": {"400 to 700 nm": 11, "700 to 1350 nm": 5.0}, "mean_interband_ε2_from_800_to_2500_nm": 34}, "structure": {"cell": {"a": 7.99}, "sites": [["Sc", "8c", 0.25, 0.25, 0.25], ["Ru", "2a", 0, 0, 0], ["Ru", "12d", 0.25, 0, 0.5], ["Si", "12e", 0.3138, 0, 0]], "relaxed_in": "r²SCAN", "starting_structure": "a calculated one from the Alexandria database"}, "ground_state": {"method": "r²SCAN", "program": "dft", "energy_above_hull_meV_per_atom": 99, "magnetic_order": "none"}, "notes_on_the_results": {"notes": ["The mean ε₁ first rises through zero at 0.61 eV, but with an ε₂ of 44 that is too damped to count as a plasmon. The lowest zero that is sharp, or has little loss, is the plasmon at 19.72 eV.", "Up to 8 eV, the mean ε₂ of the transitions between bands has local peaks of 26 at 1.8 eV and 6.7 at 7.0 eV. It is already over 1 at 0.3 eV, the lowest energy that is looked at, so no onset is given. A clear window, in which it stays under 1 just above the plasmon, is looked for only where the plasmon lies under 5 eV.", "Between 0.5 and 5 eV, a small sphere of it in water absorbs with its most prominent peak at 1.44 eV, where its cross-section for each volume is 7.8 μm² per μm³ and ε is 3.3 + 17i. By 5 eV that cross-section has risen further, to 56. The sphere's plasmon needs ε₁ near −3.5 and a small ε₂."]}, "run_times": {"this_property": ["r²SCAN single point with independent-particle optics (17 atoms, 7×7×7 k-mesh, 225 bands, k·p interpolation between the k-points): 98 s on 4 vCPUs (Intel Xeon)."]}}